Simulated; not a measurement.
{"material": "amorphous Nd₁O₁.₀₉N₀.₂₇ on GaN", "family": "amorphous insulators on GaN and silicon carbide", "design": {"channel": "GaN", "host": "Nd", "guest": null, "share": 0.4, "nitrogen": 0.2}, "what": "one periodic stack of partly crystallised Nd₁O₁.₀₉N₀.₂₇ and GaN(0001), with two interfaces", "formula": "Ga120Nd41H18N133O51", "method": "Quenched from the melt with the learned potential PET-MAD, and partly relaxed in r²SCAN (our DFT code) with the channel's inner planes held. The barriers use this stack's line-up, HSE06 edges for the channel, and dielectric-dependent PBE0 edges for the vibrating glass. The channel is two mirrored halves, whose backs are capped with hydrogen and face each other across a gap.", "check_against_measurements": {"summary": "Barriers for holes were compared with 18 photoemission values from three groups, mostly of simple oxides on GaN. A change of insulator within one group's values was 0.63 eV off, against 1.03 eV for predicting no change, but among the metal oxides alone it was hardly better than predicting no change. Barriers for electrons failed the same check (1.6 eV off, no better than no change), and oxynitrides, the interface's own dipole and the other properties are unchecked.", "properties": {"barrier for holes": {"bar": "missed, with an error in a change of 0.63 eV, where 0.5 was allowed and predicting no change gives 1.03", "least_change_taken_as_resolved": "0.65 eV"}}, "failed": {"barrier for electrons": "an error in a change of 1.63 eV, against a bar of 0.50 and 1.60 for predicting no change"}}, "known_limit": "Against 12 measured cases on GaN and SiC, ten of this method's conduction edges were within about 0.8 eV, as often high as low. MgO's was about 3 eV too low, and that of an oxide of Al and Ti 1.5 eV too high. So a change in the barrier for electrons between insulators was no better than predicting none. Where our DFT code holds a lanthanide's 4f shell in the core, it uses pslibrary's PAW files with an added f projector. That projector was set by agreement with VASP, so a repeat in VASP isn't wholly independent.", "caveats": ["The learned potential treated Nd as La. DFT has Nd with its 4f shell in the core, so the edges leave out any 4f levels.", "By our own rule, a cell is partly crystallised if its cations' strongest Bragg peak is over half a perfect crystal's. Glassy ones have 0.15 to 0.4 of it, and some lie between.", "The hybrid's gaps of these glasses can miss those of real films by about 2 eV either way. Silica's is 9.9 eV against a measured 8.9 (Afanas'ev and Stesmans, 2000), and MgO's barriers on GaN are 2.3 eV for holes and 0.1 for electrons, against a measured 1.2 and 2.8 (Supardan and colleagues, 2019)."], "caution": "Some of these results are doubtful; see the notes after them.", "quench_ps": 13.8, "partly_crystallised": true, "strongest_bragg_peak_of_the_cations": 0.576, "barriers_ev": {"electrons": 1.073, "holes": -0.864}, "r2scan_gap_at_one_k_point_ev": 1.112, "largest_force_left_ev_angstrom": 0.127, "structure_from_learned_potential": {"lattice_angstrom": [[9.567, 5.524, 0.0], [-9.567, 5.524, 0.0], [0.0, 0.0, 49.685]], "sites_fractional": [["Ga", 0.002, 0.4919, 0.5688], ["Ga", 0.1667, 0.8374, 0.5666], ["Ga", 0.9961, 0.997, 0.5656], ["Ga", 0.1753, 0.3282, 0.5669], ["Ga", 0.3553, 0.6724, 0.5666], ["Ga", 0.3572, 0.185, 0.5632], ["Ga", 0.4987, 0.5007, 0.5524], ["Ga", 0.6472, 0.818, 0.5652], ["Ga", 0.4996, 0.003, 0.5566], ["Ga", 0.6417, 0.3247, 0.5686], ["Ga", 0.824, 0.6564, 0.5663], ["Ga", 0.8206, 0.1535, 0.5685], ["N", 0.1741, 0.6673, 0.5559], ["N", 0.3316, 0.0026, 0.5514], ["N", 0.1726, 0.1624, 0.5528], ["N", 0.3281, 0.4977, 0.5508], ["N", 0.4991, 0.8387, 0.5485], ["N", 0.5065, 0.3408, 0.5457], ["N", 0.6682, 0.6678, 0.5498], ["N", 0.8237, 0.9889, 0.5532], ["N", 0.6657, 0.1726, 0.5524], ["N", 0.8284, 0.489, 0.5557], ["N", 0.9944, 0.826, 0.5535], ["N", 0.0001, 0.3231, 0.5549], ["Ga", 0.1674, 0.6666, 0.5143], ["Ga", 0.3308, 0.9996, 0.5115], ["Ga", 0.1671, 0.1662, 0.513], ["Ga", 0.3284, 0.4993, 0.511], ["Ga", 0.5001, 0.8326, 0.5103], ["Ga", 0.501, 0.3315, 0.5085], ["Ga", 0.671, 0.6706, 0.5107], ["Ga", 0.8322, 0.9991, 0.5135], ["Ga", 0.6697, 0.1703, 0.5123], ["Ga", 0.8324, 0.4977, 0.5144], ["Ga", 0.9991, 0.8325, 0.5134], ["Ga", 0.9997, 0.3316, 0.5142], ["N", 0.0, 0.5, 0.4996], ["N", 0.1667, 0.8333, 0.4996], ["N", 0.0, 0.0, 0.4996], ["N", 0.1667, 0.3333, 0.4996], ["N", 0.3333, 0.6667, 0.4996], ["N", 0.3333, 0.1667, 0.4996], ["N", 0.5, 0.5, 0.4996], ["N", 0.6667, 0.8333, 0.4996], ["N", 0.5, 0.0, 0.4996], ["N", 0.6667, 0.3333, 0.4996], ["N", 0.8333, 0.6667, 0.4996], ["N", 0.8333, 0.1667, 0.4996], ["Ga", 0.0, 0.5, 0.4602], ["Ga", 0.1667, 0.8333, 0.4602], ["Ga", 0.0, 0.0, 0.4602], ["Ga", 0.1667, 0.3333, 0.4602], ["Ga", 0.3333, 0.6667, 0.4602], ["Ga", 0.3333, 0.1667, 0.4602], ["Ga", 0.5, 0.5, 0.4602], ["Ga", 0.6667, 0.8333, 0.4602], ["Ga", 0.5, 0.0, 0.4602], ["Ga", 0.6667, 0.3333, 0.4602], ["Ga", 0.8333, 0.6667, 0.4602], ["Ga", 0.8333, 0.1667, 0.4602], ["N", 0.1667, 0.6667, 0.4473], ["N", 0.3333, 1.0, 0.4473], ["N", 0.1667, 0.1667, 0.4473], ["N", 0.3333, 0.5, 0.4473], ["N", 0.5, 0.8333, 0.4473], ["N", 0.5, 0.3333, 0.4473], ["N", 0.6667, 0.6667, 0.4473], ["N", 0.8333, 1.0, 0.4473], ["N", 0.6667, 0.1667, 0.4473], ["N", 0.8333, 0.5, 0.4473], ["N", 0.0, 0.8333, 0.4473], ["N", 1.0, 0.3333, 0.4473], ["Ga", 0.1667, 0.6667, 0.4079], ["Ga", 0.3333, 1.0, 0.4079], ["Ga", 0.1667, 0.1667, 0.4079], ["Ga", 0.3333, 0.5, 0.4079], ["Ga", 0.5, 0.8333, 0.4079], ["Ga", 0.5, 0.3333, 0.4079], ["Ga", 0.6667, 0.6667, 0.4079], ["Ga", 0.8333, 1.0, 0.4079], ["Ga", 0.6667, 0.1667, 0.4079], ["Ga", 0.8333, 0.5, 0.4079], ["Ga", 0.0, 0.8333, 0.4079], ["Ga", 1.0, 0.3333, 0.4079], ["N", 0.0, 0.5, 0.395], ["N", 0.1667, 0.8333, 0.395], ["N", 0.0, 0.0, 0.395], ["N", 0.1667, 0.3333, 0.395], ["N", 0.3333, 0.6667, 0.395], ["N", 0.3333, 0.1667, 0.395], ["N", 0.5, 0.5, 0.395], ["N", 0.6667, 0.8333, 0.395], ["N", 0.5, 0.0, 0.395], ["N", 0.6667, 0.3333, 0.395], ["N", 0.8333, 0.6667, 0.395], ["N", 0.8333, 0.1667, 0.395], ["Ga", 0.0, 0.5, 0.3556], ["Ga", 0.1667, 0.8333, 0.3556], ["Ga", 0.0, 0.0, 0.3556], ["Ga", 0.1667, 0.3333, 0.3556], ["Ga", 0.3333, 0.6667, 0.3556], ["Ga", 0.3333, 0.1667, 0.3556], ["Ga", 0.5, 0.5, 0.3556], ["Ga", 0.6667, 0.8333, 0.3556], ["Ga", 0.5, 0.0, 0.3556], ["Ga", 0.6667, 0.3333, 0.3556], ["Ga", 0.8333, 0.6667, 0.3556], ["Ga", 0.8333, 0.1667, 0.3556], ["N", 0.1667, 0.6667, 0.3427], ["N", 0.3333, 1.0, 0.3427], ["N", 0.1667, 0.1667, 0.3427], ["N", 0.3333, 0.5, 0.3427], ["N", 0.5, 0.8333, 0.3427], ["N", 0.5, 0.3333, 0.3427], ["N", 0.6667, 0.6667, 0.3427], ["N", 0.8333, 1.0, 0.3427], ["N", 0.6667, 0.1667, 0.3427], ["N", 0.8333, 0.5, 0.3427], ["N", 0.0, 0.8333, 0.3427], ["N", 1.0, 0.3333, 0.3427], ["H", 0.3333, 1.0, 0.3222], ["H", 0.1667, 0.1667, 0.3222], ["H", 0.3333, 0.5, 0.3222], ["H", 0.5, 0.8333, 0.3222], ["H", 0.6667, 0.6667, 0.3222], ["H", 0.6667, 0.1667, 0.3222], ["H", 0.8333, 0.5, 0.3222], ["H", 0.0, 0.8333, 0.3222], ["H", 1.0, 0.3333, 0.3222], ["Ga", 0.0123, 0.5026, 0.0002], ["Ga", 0.1646, 0.8314, 0.9956], ["Ga", 0.9984, 0.0085, 0.9987], ["Ga", 0.1691, 0.333, 0.0093], ["Ga", 0.3394, 0.6741, 0.0005], ["Ga", 0.3325, 0.1649, 0.999], ["Ga", 0.4984, 0.4964, 0.9977], ["Ga", 0.6664, 0.8433, 0.0002], ["Ga", 0.5036, 0.0088, 0.998], ["Ga", 0.6803, 0.3457, 0.9985], ["Ga", 0.8349, 0.6762, 0.9982], ["Ga", 0.8326, 0.1677, 0.0111], ["N", 0.1717, 0.6715, 0.0129], ["N", 0.3319, 0.9984, 0.0115], ["N", 0.1683, 0.1662, 0.0139], ["N", 0.3357, 0.5022, 0.0131], ["N", 0.5023, 0.8428, 0.0132], ["N", 0.5043, 0.3336, 0.0113], ["N", 0.6632, 0.6694, 0.0111], ["N", 0.8343, 0.0014, 0.0149], ["N", 0.6684, 0.1742, 0.0133], ["N", 0.8454, 0.5117, 0.012], ["N", 0.0021, 0.8417, 0.0111], ["N", 0.0021, 0.334, 0.0152], ["Ga", 0.1678, 0.6689, 0.0519], ["Ga", 0.3323, 0.9984, 0.0511], ["Ga", 0.167, 0.1634, 0.0535], ["Ga", 0.3371, 0.5035, 0.0532], ["Ga", 0.5006, 0.8353, 0.0522], ["Ga", 0.5003, 0.3333, 0.0513], ["Ga", 0.6666, 0.6667, 0.0514], ["Ga", 0.8336, 0.9966, 0.0541], ["Ga", 0.6622, 0.167, 0.0533], ["Ga", 0.8349, 0.5022, 0.0517], ["Ga", 0.0011, 0.8337, 0.051], ["Ga", 0.001, 0.3362, 0.0552], ["N", 0.0, 0.5, 0.0652], ["N", 0.1667, 0.8333, 0.0652], ["N", 0.0, 0.0, 0.0652], ["N", 0.1667, 0.3333, 0.0652], ["N", 0.3333, 0.6667, 0.0652], ["N", 0.3333, 0.1667, 0.0652], ["N", 0.5, 0.5, 0.0652], ["N", 0.6667, 0.8333, 0.0652], ["N", 0.5, 0.0, 0.0652], ["N", 0.6667, 0.3333, 0.0652], ["N", 0.8333, 0.6667, 0.0652], ["N", 0.8333, 0.1667, 0.0652], ["Ga", 0.0, 0.5, 0.1045], ["Ga", 0.1667, 0.8333, 0.1045], ["Ga", 0.0, 0.0, 0.1045], ["Ga", 0.1667, 0.3333, 0.1045], ["Ga", 0.3333, 0.6667, 0.1045], ["Ga", 0.3333, 0.1667, 0.1045], ["Ga", 0.5, 0.5, 0.1045], ["Ga", 0.6667, 0.8333, 0.1045], ["Ga", 0.5, 0.0, 0.1045], ["Ga", 0.6667, 0.3333, 0.1045], ["Ga", 0.8333, 0.6667, 0.1045], ["Ga", 0.8333, 0.1667, 0.1045], ["N", 0.1667, 0.6667, 0.1174], ["N", 0.3333, 1.0, 0.1174], ["N", 0.1667, 0.1667, 0.1174], ["N", 0.3333, 0.5, 0.1174], ["N", 0.5, 0.8333, 0.1174], ["N", 0.5, 0.3333, 0.1174], ["N", 0.6667, 0.6667, 0.1174], ["N", 0.8333, 1.0, 0.1174], ["N", 0.6667, 0.1667, 0.1174], ["N", 0.8333, 0.5, 0.1174], ["N", 0.0, 0.8333, 0.1174], ["N", 1.0, 0.3333, 0.1174], ["Ga", 0.1667, 0.6667, 0.1568], ["Ga", 0.3333, 1.0, 0.1568], ["Ga", 0.1667, 0.1667, 0.1568], ["Ga", 0.3333, 0.5, 0.1568], ["Ga", 0.5, 0.8333, 0.1568], ["Ga", 0.5, 0.3333, 0.1568], ["Ga", 0.6667, 0.6667, 0.1568], ["Ga", 0.8333, 1.0, 0.1568], ["Ga", 0.6667, 0.1667, 0.1568], ["Ga", 0.8333, 0.5, 0.1568], ["Ga", 0.0, 0.8333, 0.1568], ["Ga", 1.0, 0.3333, 0.1568], ["N", 0.0, 0.5, 0.1697], ["N", 0.1667, 0.8333, 0.1697], ["N", 0.0, 0.0, 0.1697], ["N", 0.1667, 0.3333, 0.1697], ["N", 0.3333, 0.6667, 0.1697], ["N", 0.3333, 0.1667, 0.1697], ["N", 0.5, 0.5, 0.1697], ["N", 0.6667, 0.8333, 0.1697], ["N", 0.5, 0.0, 0.1697], ["N", 0.6667, 0.3333, 0.1697], ["N", 0.8333, 0.6667, 0.1697], ["N", 0.8333, 0.1667, 0.1697], ["Ga", 0.0, 0.5, 0.2091], ["Ga", 0.1667, 0.8333, 0.2091], ["Ga", 0.0, 0.0, 0.2091], ["Ga", 0.1667, 0.3333, 0.2091], ["Ga", 0.3333, 0.6667, 0.2091], ["Ga", 0.3333, 0.1667, 0.2091], ["Ga", 0.5, 0.5, 0.2091], ["Ga", 0.6667, 0.8333, 0.2091], ["Ga", 0.5, 0.0, 0.2091], ["Ga", 0.6667, 0.3333, 0.2091], ["Ga", 0.8333, 0.6667, 0.2091], ["Ga", 0.8333, 0.1667, 0.2091], ["N", 0.1667, 0.6667, 0.222], ["N", 0.3333, 1.0, 0.222], ["N", 0.1667, 0.1667, 0.222], ["N", 0.3333, 0.5, 0.222], ["N", 0.5, 0.8333, 0.222], ["N", 0.5, 0.3333, 0.222], ["N", 0.6667, 0.6667, 0.222], ["N", 0.8333, 1.0, 0.222], ["N", 0.6667, 0.1667, 0.222], ["N", 0.8333, 0.5, 0.222], ["N", 0.0, 0.8333, 0.222], ["N", 1.0, 0.3333, 0.222], ["H", 0.3333, 1.0, 0.2425], ["H", 0.1667, 0.1667, 0.2425], ["H", 0.3333, 0.5, 0.2425], ["H", 0.5, 0.8333, 0.2425], ["H", 0.6667, 0.6667, 0.2425], ["H", 0.6667, 0.1667, 0.2425], ["H", 0.8333, 0.5, 0.2425], ["H", 0.0, 0.8333, 0.2425], ["H", 1.0, 0.3333, 0.2425], ["O", 0.7565, 0.5604, 0.8471], ["O", 0.4126, 0.3438, 0.9028], ["O", 0.9734, 0.2571, 0.6719], ["N", 0.0339, 0.5249, 0.8373], ["O", 0.409, 0.8691, 0.6485], ["O", 0.3504, 0.0264, 0.9098], ["O", 0.7215, 0.368, 0.9624], ["N", 0.7592, 0.429, 0.6956], ["Nd", 0.3294, 0.1228, 0.7508], ["Nd", 0.9391, 0.6481, 0.8133], ["O", 0.364, 0.9287, 0.7653], ["Nd", 0.6383, 0.0228, 0.7525], ["Nd", 0.8586, 0.829, 0.7516], ["N", 0.3478, 0.167, 0.798], ["O", 0.0104, 0.0135, 0.6028], ["Nd", 0.9129, 0.8131, 0.6318], ["Nd", 0.8679, 0.7811, 0.872], ["O", 0.7625, 0.6329, 0.6022], ["Nd", 0.5149, 0.2561, 0.9369], ["O", 0.8628, 0.8562, 0.826], ["O", 0.2421, 0.3169, 0.8535], ["Nd", 0.1031, 0.0665, 0.8098], ["O", 0.4874, 0.5437, 0.8038], ["O", 0.1649, 0.8621, 0.8344], ["Nd", 0.5216, 0.5017, 0.6171], ["Nd", 0.9981, 0.4931, 0.6858], ["O", 0.8583, 0.0356, 0.7346], ["Nd", 0.4174, 0.7668, 0.6887], ["O", 0.6258, 0.795, 0.7662], ["Nd", 0.4281, 0.5506, 0.8775], ["Nd", 0.1812, 0.6879, 0.7534], ["O", 0.6282, 0.0118, 0.8028], ["Nd", 0.5725, 0.1944, 0.6916], ["O", 0.2141, 0.7448, 0.7071], ["O", 0.1783, 0.8727, 0.6036], ["Nd", 0.2353, 0.4537, 0.9417], ["O", 0.5257, 0.0412, 0.9612], ["Nd", 0.2324, 0.4801, 0.8167], ["Nd", 0.1228, 0.9913, 0.9366], ["O", 0.4794, 0.4817, 0.9607], ["Nd", 0.826, 0.2461, 0.8117], ["O", 0.0341, 0.4855, 0.6056], ["O", 0.6839, 0.5826, 0.7388], ["Nd", 0.1936, 0.7005, 0.8658], ["O", 0.9682, 0.6737, 0.7665], ["Nd", 0.817, 0.1251, 0.9442], ["Nd", 0.3973, 0.9872, 0.8134], ["Nd", 0.1997, 0.6965, 0.6285], ["O", 0.9904, 0.0562, 0.9634], ["O", 0.044, 0.4708, 0.9648], ["Nd", 0.242, 0.1118, 0.6195], ["N", 0.4999, 0.7123, 0.5951], ["O", 0.0405, 0.7116, 0.6569], ["O", 0.6836, 0.8882, 0.9641], ["O", 0.9026, 0.8282, 0.7056], ["O", 0.6614, 0.6913, 0.8944], ["O", 0.8237, 0.2396, 0.764], ["Nd", 0.5478, 0.3702, 0.8181], ["O", 0.574, 0.2067, 0.7373], ["O", 0.9617, 0.6389, 0.8949], ["N", 0.7227, 0.8145, 0.6553], ["O", 0.2369, 0.5559, 0.6653], ["Nd", 0.2901, 0.3821, 0.6866], ["Nd", 0.0529, 0.2863, 0.7527], ["O", 0.0629, 0.0079, 0.8882], ["Nd", 0.7863, 0.4291, 0.7472], ["O", 0.7529, 0.4145, 0.7972], ["O", 0.3373, 0.1001, 0.7], ["O", 0.7778, 0.0236, 0.9059], ["Nd", 0.6167, 0.9099, 0.6265], ["Nd", 0.6125, 0.7905, 0.8139], ["Nd", 0.3577, 0.8417, 0.9373], ["O", 0.0292, 0.2816, 0.9208], ["N", 0.3056, 0.6177, 0.9065], ["Nd", 0.6876, 0.6012, 0.6921], ["Nd", 0.0046, 0.1916, 0.8801], ["O", 0.8239, 0.685, 0.9605], ["Nd", 0.4551, 0.5473, 0.755], ["O", 0.4599, 0.5901, 0.7055], ["N", 0.2384, 0.5254, 0.7702], ["Nd", 0.8439, 0.0143, 0.6892], ["Nd", 0.6342, 0.6952, 0.9409], ["O", 0.0416, 0.2407, 0.8002], ["O", 0.2738, 0.3198, 0.7314], ["O", 0.2233, 0.3232, 0.6039], ["Nd", 0.3222, 0.1578, 0.8738], ["O", 0.6925, 0.2558, 0.9077], ["N", 0.1467, 0.806, 0.9573], ["Nd", 0.6195, 0.0653, 0.8791], ["O", 0.0839, 0.0126, 0.7661], ["O", 0.4793, 0.4242, 0.6596], ["Nd", 0.1341, 0.8958, 0.6906], ["O", 0.6203, 0.0025, 0.7001], ["Nd", 0.9963, 0.2675, 0.6243], ["Nd", 0.9373, 0.5749, 0.9418], ["O", 0.3056, 0.1546, 0.9624], ["N", 0.3935, 0.7048, 0.8426], ["O", 0.1012, 0.0269, 0.6564], ["N", 0.5245, 0.1817, 0.8484], ["O", 0.3651, 0.6717, 0.9642], ["N", 0.825, 0.2091, 0.8586], ["Nd", 0.8133, 0.4155, 0.872], ["N", 0.7839, 0.1189, 0.6054], ["O", 0.0134, 0.4628, 0.7299], ["N", 0.4786, 0.2626, 0.5962]]}, "structure_after_r2scan": {"lattice_angstrom": [[9.567, 5.524, 0.0], [-9.567, 5.524, 0.0], [0.0, 0.0, 49.685]], "sites_fractional": [["Ga", 0.0047, 0.4945, 0.5687], ["Ga", 0.1688, 0.837, 0.5676], ["Ga", 0.9936, 0.9913, 0.5655], ["Ga", 0.1652, 0.3231, 0.5676], ["Ga", 0.3563, 0.6675, 0.5673], ["Ga", 0.3547, 0.1869, 0.5624], ["Ga", 0.4943, 0.4765, 0.5629], ["Ga", 0.6463, 0.8122, 0.5657], ["Ga", 0.5001, 0.9998, 0.5573], ["Ga", 0.6479, 0.3316, 0.5661], ["Ga", 0.8262, 0.6576, 0.5665], ["Ga", 0.8203, 0.1513, 0.5701], ["N", 0.1763, 0.6676, 0.5558], ["N", 0.3335, 0.0042, 0.5525], ["N", 0.1687, 0.16, 0.5528], ["N", 0.3304, 0.4906, 0.553], ["N", 0.4989, 0.835, 0.5489], ["N", 0.5067, 0.3332, 0.5441], ["N", 0.6597, 0.6546, 0.5518], ["N", 0.8225, 0.9862, 0.5536], ["N", 0.6656, 0.1707, 0.5531], ["N", 0.8326, 0.4919, 0.5549], ["N", 0.9968, 0.8241, 0.5531], ["N", 0.9963, 0.3227, 0.5547], ["Ga", 0.1684, 0.6666, 0.5146], ["Ga", 0.3313, 0.0004, 0.5121], ["Ga", 0.1666, 0.1663, 0.5132], ["Ga", 0.3323, 0.498, 0.5132], ["Ga", 0.5, 0.832, 0.5106], ["Ga", 0.501, 0.3338, 0.508], ["Ga", 0.6663, 0.665, 0.5127], ["Ga", 0.8314, 0.9983, 0.5138], ["Ga", 0.6695, 0.1704, 0.5127], ["Ga", 0.8331, 0.4987, 0.5142], ["Ga", 0.9991, 0.8317, 0.5134], ["Ga", 0.9994, 0.3316, 0.5145], ["N", 0.0, 0.5, 0.4996], ["N", 0.1667, 0.8333, 0.4996], ["N", 0.0, 0.0, 0.4996], ["N", 0.1667, 0.3333, 0.4996], ["N", 0.3333, 0.6667, 0.4996], ["N", 0.3333, 0.1667, 0.4996], ["N", 0.5, 0.5, 0.4996], ["N", 0.6667, 0.8333, 0.4996], ["N", 0.5, 0.0, 0.4996], ["N", 0.6667, 0.3333, 0.4996], ["N", 0.8333, 0.6667, 0.4996], ["N", 0.8333, 0.1667, 0.4996], ["Ga", 0.0, 0.5, 0.4602], ["Ga", 0.1667, 0.8333, 0.4602], ["Ga", 0.0, 0.0, 0.4602], ["Ga", 0.1667, 0.3333, 0.4602], ["Ga", 0.3333, 0.6667, 0.4602], ["Ga", 0.3333, 0.1667, 0.4602], ["Ga", 0.5, 0.5, 0.4602], ["Ga", 0.6667, 0.8333, 0.4602], ["Ga", 0.5, 0.0, 0.4602], ["Ga", 0.6667, 0.3333, 0.4602], ["Ga", 0.8333, 0.6667, 0.4602], ["Ga", 0.8333, 0.1667, 0.4602], ["N", 0.1667, 0.6667, 0.4473], ["N", 0.3333, 1.0, 0.4473], ["N", 0.1667, 0.1667, 0.4473], ["N", 0.3333, 0.5, 0.4473], ["N", 0.5, 0.8333, 0.4473], ["N", 0.5, 0.3333, 0.4473], ["N", 0.6667, 0.6667, 0.4473], ["N", 0.8333, 1.0, 0.4473], ["N", 0.6667, 0.1667, 0.4473], ["N", 0.8333, 0.5, 0.4473], ["N", 0.0, 0.8333, 0.4473], ["N", 1.0, 0.3333, 0.4473], ["Ga", 0.1667, 0.6667, 0.4079], ["Ga", 0.3333, 1.0, 0.4079], ["Ga", 0.1667, 0.1667, 0.4079], ["Ga", 0.3333, 0.5, 0.4079], ["Ga", 0.5, 0.8333, 0.4079], ["Ga", 0.5, 0.3333, 0.4079], ["Ga", 0.6667, 0.6667, 0.4079], ["Ga", 0.8333, 1.0, 0.4079], ["Ga", 0.6667, 0.1667, 0.4079], ["Ga", 0.8333, 0.5, 0.4079], ["Ga", 0.0, 0.8333, 0.4079], ["Ga", 1.0, 0.3333, 0.4079], ["N", 0.0, 0.5, 0.395], ["N", 0.1667, 0.8333, 0.395], ["N", 0.0, 0.0, 0.395], ["N", 0.1667, 0.3333, 0.395], ["N", 0.3333, 0.6667, 0.395], ["N", 0.3333, 0.1667, 0.395], ["N", 0.5, 0.5, 0.395], ["N", 0.6667, 0.8333, 0.395], ["N", 0.5, 0.0, 0.395], ["N", 0.6667, 0.3333, 0.395], ["N", 0.8333, 0.6667, 0.395], ["N", 0.8333, 0.1667, 0.395], ["Ga", 0.0, 0.5, 0.3556], ["Ga", 0.1667, 0.8333, 0.3556], ["Ga", 0.0, 0.0, 0.3556], ["Ga", 0.1667, 0.3333, 0.3556], ["Ga", 0.3333, 0.6667, 0.3556], ["Ga", 0.3333, 0.1667, 0.3556], ["Ga", 0.5, 0.5, 0.3556], ["Ga", 0.6667, 0.8333, 0.3556], ["Ga", 0.5, 0.0, 0.3556], ["Ga", 0.6667, 0.3333, 0.3556], ["Ga", 0.8333, 0.6667, 0.3556], ["Ga", 0.8333, 0.1667, 0.3556], ["N", 0.1667, 0.6667, 0.3427], ["N", 0.3333, 1.0, 0.3427], ["N", 0.1667, 0.1667, 0.3427], ["N", 0.3333, 0.5, 0.3427], ["N", 0.5, 0.8333, 0.3427], ["N", 0.5, 0.3333, 0.3427], ["N", 0.6667, 0.6667, 0.3427], ["N", 0.8333, 1.0, 0.3427], ["N", 0.6667, 0.1667, 0.3427], ["N", 0.8333, 0.5, 0.3427], ["N", 0.0, 0.8333, 0.3427], ["N", 1.0, 0.3333, 0.3427], ["H", 0.3333, 1.0, 0.3222], ["H", 0.1667, 0.1667, 0.3222], ["H", 0.3333, 0.5, 0.3222], ["H", 0.5, 0.8333, 0.3222], ["H", 0.6667, 0.6667, 0.3222], ["H", 0.6667, 0.1667, 0.3222], ["H", 0.8333, 0.5, 0.3222], ["H", 0.0, 0.8333, 0.3222], ["H", 1.0, 0.3333, 0.3222], ["Ga", 0.0102, 0.5029, 0.9994], ["Ga", 0.1618, 0.8317, 0.9949], ["Ga", 0.998, 0.0074, 0.998], ["Ga", 0.1676, 0.3326, 0.0076], ["Ga", 0.336, 0.6755, 0.001], ["Ga", 0.3341, 0.1673, 0.9977], ["Ga", 0.4958, 0.5001, 0.9971], ["Ga", 0.6654, 0.8439, 0.9991], ["Ga", 0.5002, 0.0062, 0.9973], ["Ga", 0.6771, 0.3474, 0.9974], ["Ga", 0.8311, 0.6763, 0.998], ["Ga", 0.831, 0.1678, 0.009], ["N", 0.1677, 0.6718, 0.013], ["N", 0.3306, 0.9995, 0.0112], ["N", 0.1688, 0.167, 0.0133], ["N", 0.3328, 0.503, 0.0133], ["N", 0.5022, 0.8434, 0.0132], ["N", 0.5031, 0.337, 0.011], ["N", 0.6615, 0.6707, 0.0114], ["N", 0.8338, 0.0025, 0.0143], ["N", 0.6667, 0.1746, 0.0124], ["N", 0.8431, 0.5115, 0.0116], ["N", 0.9996, 0.8407, 0.0112], ["N", 0.0005, 0.3341, 0.0146], ["Ga", 0.1669, 0.6688, 0.0517], ["Ga", 0.3319, 0.9986, 0.0506], ["Ga", 0.1673, 0.1639, 0.0527], ["Ga", 0.3362, 0.5028, 0.0528], ["Ga", 0.5009, 0.8356, 0.0519], ["Ga", 0.5001, 0.3338, 0.0508], ["Ga", 0.6661, 0.6669, 0.051], ["Ga", 0.8335, 0.9972, 0.0533], ["Ga", 0.6624, 0.1672, 0.0525], ["Ga", 0.8347, 0.5024, 0.0511], ["Ga", 0.0007, 0.8336, 0.0507], ["Ga", 0.0006, 0.3357, 0.0544], ["N", 0.0, 0.5, 0.0652], ["N", 0.1667, 0.8333, 0.0652], ["N", 0.0, 0.0, 0.0652], ["N", 0.1667, 0.3333, 0.0652], ["N", 0.3333, 0.6667, 0.0652], ["N", 0.3333, 0.1667, 0.0652], ["N", 0.5, 0.5, 0.0652], ["N", 0.6667, 0.8333, 0.0652], ["N", 0.5, 0.0, 0.0652], ["N", 0.6667, 0.3333, 0.0652], ["N", 0.8333, 0.6667, 0.0652], ["N", 0.8333, 0.1667, 0.0652], ["Ga", 0.0, 0.5, 0.1045], ["Ga", 0.1667, 0.8333, 0.1045], ["Ga", 0.0, 0.0, 0.1045], ["Ga", 0.1667, 0.3333, 0.1045], ["Ga", 0.3333, 0.6667, 0.1045], ["Ga", 0.3333, 0.1667, 0.1045], ["Ga", 0.5, 0.5, 0.1045], ["Ga", 0.6667, 0.8333, 0.1045], ["Ga", 0.5, 0.0, 0.1045], ["Ga", 0.6667, 0.3333, 0.1045], ["Ga", 0.8333, 0.6667, 0.1045], ["Ga", 0.8333, 0.1667, 0.1045], ["N", 0.1667, 0.6667, 0.1174], ["N", 0.3333, 1.0, 0.1174], ["N", 0.1667, 0.1667, 0.1174], ["N", 0.3333, 0.5, 0.1174], ["N", 0.5, 0.8333, 0.1174], ["N", 0.5, 0.3333, 0.1174], ["N", 0.6667, 0.6667, 0.1174], ["N", 0.8333, 1.0, 0.1174], ["N", 0.6667, 0.1667, 0.1174], ["N", 0.8333, 0.5, 0.1174], ["N", 0.0, 0.8333, 0.1174], ["N", 1.0, 0.3333, 0.1174], ["Ga", 0.1667, 0.6667, 0.1568], ["Ga", 0.3333, 1.0, 0.1568], ["Ga", 0.1667, 0.1667, 0.1568], ["Ga", 0.3333, 0.5, 0.1568], ["Ga", 0.5, 0.8333, 0.1568], ["Ga", 0.5, 0.3333, 0.1568], ["Ga", 0.6667, 0.6667, 0.1568], ["Ga", 0.8333, 1.0, 0.1568], ["Ga", 0.6667, 0.1667, 0.1568], ["Ga", 0.8333, 0.5, 0.1568], ["Ga", 0.0, 0.8333, 0.1568], ["Ga", 1.0, 0.3333, 0.1568], ["N", 0.0, 0.5, 0.1697], ["N", 0.1667, 0.8333, 0.1697], ["N", 0.0, 0.0, 0.1697], ["N", 0.1667, 0.3333, 0.1697], ["N", 0.3333, 0.6667, 0.1697], ["N", 0.3333, 0.1667, 0.1697], ["N", 0.5, 0.5, 0.1697], ["N", 0.6667, 0.8333, 0.1697], ["N", 0.5, 0.0, 0.1697], ["N", 0.6667, 0.3333, 0.1697], ["N", 0.8333, 0.6667, 0.1697], ["N", 0.8333, 0.1667, 0.1697], ["Ga", 0.0, 0.5, 0.2091], ["Ga", 0.1667, 0.8333, 0.2091], ["Ga", 0.0, 0.0, 0.2091], ["Ga", 0.1667, 0.3333, 0.2091], ["Ga", 0.3333, 0.6667, 0.2091], ["Ga", 0.3333, 0.1667, 0.2091], ["Ga", 0.5, 0.5, 0.2091], ["Ga", 0.6667, 0.8333, 0.2091], ["Ga", 0.5, 0.0, 0.2091], ["Ga", 0.6667, 0.3333, 0.2091], ["Ga", 0.8333, 0.6667, 0.2091], ["Ga", 0.8333, 0.1667, 0.2091], ["N", 0.1667, 0.6667, 0.222], ["N", 0.3333, 1.0, 0.222], ["N", 0.1667, 0.1667, 0.222], ["N", 0.3333, 0.5, 0.222], ["N", 0.5, 0.8333, 0.222], ["N", 0.5, 0.3333, 0.222], ["N", 0.6667, 0.6667, 0.222], ["N", 0.8333, 1.0, 0.222], ["N", 0.6667, 0.1667, 0.222], ["N", 0.8333, 0.5, 0.222], ["N", 0.0, 0.8333, 0.222], ["N", 1.0, 0.3333, 0.222], ["H", 0.3333, 1.0, 0.2425], ["H", 0.1667, 0.1667, 0.2425], ["H", 0.3333, 0.5, 0.2425], ["H", 0.5, 0.8333, 0.2425], ["H", 0.6667, 0.6667, 0.2425], ["H", 0.6667, 0.1667, 0.2425], ["H", 0.8333, 0.5, 0.2425], ["H", 0.0, 0.8333, 0.2425], ["H", 1.0, 0.3333, 0.2425], ["O", 0.7667, 0.5366, 0.8484], ["O", 0.4421, 0.3303, 0.9007], ["O", 0.9774, 0.2535, 0.6743], ["N", 0.0434, 0.5094, 0.8391], ["O", 0.4179, 0.8588, 0.6493], ["O", 0.3425, 0.0205, 0.911], ["O", 0.7128, 0.3732, 0.9614], ["N", 0.7626, 0.4199, 0.6965], ["Nd", 0.3377, 0.1001, 0.7515], ["Nd", 0.9416, 0.6291, 0.8146], ["O", 0.3719, 0.9132, 0.7651], ["Nd", 0.6517, 0.0109, 0.7548], ["Nd", 0.8578, 0.8093, 0.751], ["N", 0.3517, 0.1506, 0.7985], ["O", 0.0034, 0.9883, 0.6023], ["Nd", 0.9236, 0.8066, 0.6332], ["Nd", 0.8677, 0.7587, 0.8727], ["O", 0.7827, 0.6374, 0.6028], ["Nd", 0.5217, 0.2333, 0.9339], ["O", 0.8635, 0.8196, 0.8252], ["O", 0.2519, 0.3051, 0.8557], ["Nd", 0.1082, 0.043, 0.8069], ["O", 0.493, 0.521, 0.8036], ["O", 0.1772, 0.8412, 0.8318], ["Nd", 0.5629, 0.5531, 0.6241], ["Nd", 0.0011, 0.491, 0.6888], ["O", 0.8615, 0.021, 0.7354], ["Nd", 0.4088, 0.7669, 0.6909], ["O", 0.6362, 0.7823, 0.7671], ["Nd", 0.431, 0.5329, 0.8787], ["Nd", 0.1786, 0.6774, 0.755], ["O", 0.6387, 0.9967, 0.8036], ["Nd", 0.5784, 0.1791, 0.6952], ["O", 0.2019, 0.7331, 0.709], ["O", 0.1897, 0.8764, 0.6044], ["Nd", 0.2354, 0.4639, 0.9422], ["O", 0.5133, 0.03, 0.9606], ["Nd", 0.2442, 0.4591, 0.8171], ["Nd", 0.1341, 1.0, 0.9354], ["O", 0.467, 0.499, 0.9606], ["Nd", 0.8364, 0.23, 0.8113], ["O", 0.0399, 0.4968, 0.6056], ["O", 0.6825, 0.566, 0.7402], ["Nd", 0.215, 0.6908, 0.8625], ["O", 0.9646, 0.6525, 0.768], ["Nd", 0.8265, 0.1148, 0.9394], ["Nd", 0.4058, 0.9782, 0.8129], ["Nd", 0.2045, 0.6998, 0.6305], ["O", 0.9944, 0.053, 0.9629], ["O", 0.0367, 0.471, 0.9639], ["Nd", 0.2213, 0.1163, 0.6193], ["N", 0.5032, 0.7168, 0.5966], ["O", 0.0469, 0.7097, 0.6582], ["O", 0.6841, 0.8888, 0.9632], ["O", 0.8952, 0.8168, 0.7045], ["O", 0.662, 0.6766, 0.8939], ["O", 0.8326, 0.2274, 0.7644], ["Nd", 0.5575, 0.3514, 0.8192], ["O", 0.5817, 0.1901, 0.7396], ["O", 0.952, 0.6215, 0.897], ["N", 0.707, 0.7695, 0.6503], ["O", 0.2316, 0.5567, 0.6659], ["Nd", 0.2952, 0.3992, 0.688], ["Nd", 0.0681, 0.2922, 0.7541], ["O", 0.068, 0.9901, 0.8872], ["Nd", 0.7914, 0.4147, 0.7489], ["O", 0.7583, 0.3935, 0.7986], ["O", 0.3411, 0.0714, 0.7022], ["O", 0.7921, 0.9972, 0.9033], ["Nd", 0.6205, 0.9028, 0.6283], ["Nd", 0.6187, 0.7681, 0.8136], ["Nd", 0.3489, 0.8375, 0.9361], ["O", 0.0456, 0.2684, 0.9202], ["N", 0.3184, 0.616, 0.9071], ["Nd", 0.6828, 0.5837, 0.6942], ["Nd", 0.0204, 0.1767, 0.8793], ["O", 0.8121, 0.6815, 0.9608], ["Nd", 0.4577, 0.5381, 0.7556], ["O", 0.4598, 0.6023, 0.708], ["N", 0.242, 0.5182, 0.7719], ["Nd", 0.8492, 0.0127, 0.6916], ["Nd", 0.6344, 0.6973, 0.9393], ["O", 0.0529, 0.2238, 0.8004], ["O", 0.2784, 0.3195, 0.7316], ["O", 0.1747, 0.2945, 0.6048], ["Nd", 0.331, 0.1443, 0.8733], ["O", 0.7072, 0.222, 0.9089], ["N", 0.1394, 0.8078, 0.9568], ["Nd", 0.6418, 0.0535, 0.8761], ["O", 0.0905, 0.9782, 0.7643], ["O", 0.482, 0.4322, 0.6639], ["Nd", 0.129, 0.8871, 0.6916], ["O", 0.6283, 0.9898, 0.6991], ["Nd", 0.9869, 0.2867, 0.6271], ["Nd", 0.9303, 0.5788, 0.9423], ["O", 0.3182, 0.1631, 0.9612], ["N", 0.4041, 0.6795, 0.8429], ["O", 0.1015, 0.0187, 0.6567], ["N", 0.5254, 0.1579, 0.8486], ["O", 0.3492, 0.6789, 0.965], ["N", 0.8441, 0.1954, 0.8578], ["Nd", 0.8398, 0.4062, 0.8722], ["N", 0.7856, 0.1207, 0.6071], ["O", 0.0162, 0.4562, 0.7321], ["N", 0.4774, 0.3217, 0.5939]]}, "definitions": "The barrier for holes is the channel's valence edge less the insulator's, and that for electrons is the insulator's conduction edge less the channel's. By our own rule, the glass's valence edge passes over one filled level for every 20 anions, which in oxides usually puts it 0.2 to 0.7 eV under the highest, and with nitrogen can put it further. Its conduction edge passes over up to as many empty levels that are spread over fewer than ten atoms.", "notes_on_the_results": {"caveats": ["Half or more of this design's stacks partly crystallised, so its mean barriers aren't those of a wholly amorphous insulator."]}, "run_times": ["r²SCAN and HSE06 on the channel's crystal in our DFT code (4 atoms): 11 s on 16 vCPUs (Intel Xeon).", "melt, quench and vibrations of the glass with PET-MAD, 6 runs (97 atoms): 1,545 to 2,560 s each on 4 vCPUs (AMD EPYC).", "r²SCAN relaxation of the glass in our DFT code, 6 runs (97 atoms): 160 to 1,041 s each on 16 vCPUs (AMD EPYC, Intel Xeon).", "levels of the glass in our DFT code, once with HSE06 and twice with dielectric-dependent PBE0, 6 runs (97 atoms): 299 to 508 s each on 16 vCPUs (AMD EPYC).", "melt and quench of the insulator on the channel with PET-MAD, 10 runs (273 atoms): 1,044 to 17,045 s each on 16 vCPUs (AMD EPYC, Intel Xeon).", "r²SCAN relaxation of the stack in our DFT code, 10 runs (363 atoms): 685 to 1,256 s each on 16 vCPUs (AMD EPYC, Intel Xeon)."]}